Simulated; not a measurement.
{"formula": "BaAg3Zn2", "space_group": "Cmcm", "property": "relaxed structure and formation energy", "method": {"name": "r²SCAN", "program": "dft", "known_error": "On alloys and other crystals with few anions or none in our tests, it missed measured formation enthalpies by 0.05 eV per atom and volumes by 1.5% on average. Its competing phases and elements may have used any of our builds. Put on one zero, their energies agreed within 0.13 meV per atom in nine of ten, but about one magnetic run in fifty ended in another state."}, "notes": ["A learned potential took the relaxation's first steps, and DFT finished it. No distortion of lower symmetry was looked for, except any that an order of spins or orbitals brings, so the crystal may be unstable against one.", "The hull is built from a list of measured and predicted phases of these elements, in the same method. Most of those were relaxed by a learned potential and then loosely by DFT, which in a few left the potential's cell as it was.", "In our tests the cohesive energies of 22 transition metals missed by 0.4 eV per atom on average, and a compound carries its elements' errors in proportion.", "The states at the Fermi level are averaged over about 0.1 eV.", "A label such as Ag1 counts that element's sites, in the structure's order.", "The formation energy is relative to bcc Ba, fcc Ag and hcp Zn.", "Our list of phases has no other structure of this formula, so none was compared."], "structure": {"cell": {"a": 10.994, "b": 8.87, "c": 5.389}, "sites": [["Ba", "4c", 0, 0.1764, 0.25], ["Ag", "4c", 0, 0.5641, 0.25], ["Ag", "8g", 0.1946, 0.7707, 0.25], ["Zn", "8e", 0.2892, 0, 0]], "relaxed_in": "r²SCAN", "before_relaxation": {"source": "a calculated one from the Open Quantum Materials Database", "space_group": "Cmcm", "cell": {"a": 11.099, "b": 8.983, "c": 5.468}, "sites": [["Ba", "4c", 0, 0.1787, 0.25], ["Ag", "4c", 0, 0.5647, 0.25], ["Ag", "8g", 0.1942, 0.7716, 0.25], ["Zn", "8e", 0.2892, 0, 0]]}}, "values": {"formation_energy_eV_per_atom": -0.225, "energy_above_hull_meV_per_atom": 0, "cohesive_energy_eV_per_atom": 2.49, "band_gap_eV": 0.0, "states_at_fermi_level_per_eV_per_atom": 0.42, "unenhanced_sommerfeld_coefficient_mJ_per_K2_per_mol_of_atoms": 1.0, "density_g_per_cm3": 7.48, "volume_Å3_per_atom": 21.9, "magnetic_order": "none", "dimensions_of_bonding": 3, "is_polar": false, "nearest_neighbours_Å": {"Ag–Zn": 2.65, "Ba–Ag": 3.44}, "neighbours": {"Ba": "11 Ag (9 at 3.44 to 3.54 and 2 at 4.19 Å), 8 Zn (4 at 3.79 and 4 at 3.93 Å) and 2 Ba at 4.13 Å", "Ag1": "4 Zn at 2.74 Å, 4 Ag (2 at 2.82 and 2 at 2.92 Å) and 3 Ba (1 at 3.44 and 2 at 3.54 Å)", "Ag2": "4 Zn (2 at 2.65 and 2 at 2.76 Å), 3 Ag (1 at 2.82 and 2 at 2.98 Å) and 4 Ba (1 at 3.46, 2 at 3.47 and 1 at 4.19 Å)", "Zn": "6 Ag (2 at 2.65, 2 at 2.74 and 2 at 2.76 Å), 2 Zn at 2.69 Å and 2 Ba at 3.79 Å"}, "lowest_mixture_of_other_formulas": [{"formula": "BaAg5", "space_group": "P6/mmm", "share_of_atoms": 0.436, "formation_energy_eV_per_atom": -0.164, "structure_is_from": "the Materials Project"}, {"formula": "BaZn13", "space_group": "Fm-3c", "share_of_atoms": 0.359, "formation_energy_eV_per_atom": -0.216, "structure_is_from": "the Materials Project"}, {"formula": "BaAg2", "space_group": "P6/mmm", "share_of_atoms": 0.205, "formation_energy_eV_per_atom": -0.291, "structure_is_from": "the Materials Project"}], "energy_above_that_mixture_meV_per_atom": -17}, "notes_on_the_results": {"notes": ["The BaAg₂ in the mixture lies 7 meV per atom below a measured form, which is in space group Imma (COD 2009180).", "The relaxed crystal is itself among the listed phases, one from OQMD.", "No lower state came from starting with parallel spins."]}, "run_times": {"relaxation_and_ground_state": ["The learned potential PET-MAD, first guess at the structure, which DFT may not use (12 atoms): 17 s on 4 vCPUs (AMD EPYC).", "r²SCAN single point, 4 runs (12 atoms): from 11 s (120 k-points, light settings) to 19 s (120 k-points, spin-polarised, light settings) on 4 vCPUs (AMD EPYC), summing to 64 s.", "r²SCAN single point (12 atoms, 336 k-points): 10 s on 16 vCPUs (AMD EPYC).", "r²SCAN relaxation (12 atoms, 180 k-points, 5 steps): 12 s on 16 vCPUs (AMD EPYC).", "r²SCAN single point with band energies (12 atoms, 192 k-points, bands at 137 k-points): 18 s on 16 vCPUs (AMD EPYC).", "Together these used 16 vCPU-minutes."]}}